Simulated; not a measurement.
{"formula": "BaGe7P12", "space_group": "R-3", "property": "lattice thermal conductivity", "of": {"temperature_K": 300}, "method": {"name": "the phonons' Boltzmann equation with three-phonon, four-phonon and isotope scattering, and wave-like tunnelling between branches, on forces from r²SCAN", "program": "The DFT code, phono3py 4.13 and FourPhonon 1.3, with our own scripts for the force constants", "known_error": "In our test of r²SCAN near 300 K on 44 crystals that are bonded in three dimensions, it lay typically 13% above single crystals' measured values and 50% above polycrystals', and one in ten was off by a factor of 2."}, "notes": ["The crystal is taken as perfectly ordered, and any mixing of its elements on one kind of site, as in a solid solution, would usually lower the conductivity, and greatly if their masses differ widely.", "The conductivity is a mean over directions, for the perfect lattice as it is at 0 K, whether or not that survives to this temperature.", "The force constants were fitted to the forces in 70 randomly displaced supercells, with Born charges found by perturbation theory with r²SCAN.", "The strongest bonds set the cubic forces' share, which says little of a loosely held atom.", "The carriers' medians are weighted by the heat that each mode carries, and that of the free path needn't be the product of the other two. These medians follow whichever modes still carry the heat, so more scattering can raise them.", "Branches are counted from the lowest at each wavevector.", "The phonons' mesh has 375 wavevectors, and a listed mode's share of the heat is that of all its equivalent wavevectors together. The modes nearest Γ also stand for the longer waves that the mesh misses, so their shares, and those of the lowest frequencies, depend on the mesh.", "Tunnelling between branches is in the conductivity, and is left out of the shares of the heat and of the medians.", "The grains' walls are taken to scatter every phonon. The values by axis within one grain have the bulk crystal's tunnelling.", "Wavevectors q are in the reciprocal axes of the conventional cell. After ≡ comes the shortest equivalent one.", "The remaining notes are on the crystal's structure and ground state.", "The gap in r²SCAN is typically 20 to 30% too narrow, by our tests."], "structure": {"cell": {"a": 12.728, "c": 9.342}, "sites": [["Ba", "3a", 0, 0, 0], ["Ge", "3b", 0, 0, 0.5], ["Ge", "18f", 0.0296, 0.4284, 0.0461], ["P", "18f", 0.0047, 0.5701, 0.7062], ["P", "18f", 0.067, 0.8945, 0.6815]], "relaxed_in": "r²SCAN", "starting_structure": "a calculated one from the Open Quantum Materials Database"}, "values": {"conductivity_W_per_m_K": 3.5, "conductivity_by_axis_W_per_m_K": {"a": 3.8, "b": 3.8, "c": 2.8}, "isotopically_pure_conductivity_W_per_m_K": 3.6, "conductivity_in_100_nm_grains_W_per_m_K": 2.2, "conductivity_by_axis_within_one_100_nm_grain_W_per_m_K": {"a": 2.4, "b": 2.4, "c": 1.9}, "frequency_below_which_heat_is_carried_in_100_nm_grains_cm-1": {"50%": 68, "90%": 154}, "percent_of_heat_by_the_lowest_three_branches_in_100_nm_grains": 33, "lattice_thermal_diffusivity_mm2_per_s": 2.1, "isochoric_heat_capacity_MJ_per_m3_K": 1.66, "heat_carriers": {"median_free_path_nm": 36, "median_speed_km_per_s": 2.1, "median_lifetime_ps": 16, "percent_of_heat_capacity_that_carries_half_the_heat": 0.91}, "frequency_below_which_heat_is_carried_cm-1": {"50%": 59, "90%": 140}, "percent_of_heat_by_frequency_cm-1": {"0 to 20": 5, "20 to 40": 38, "40 to 60": 10, "60 to 80": 20, "80 to 100": 7, "100 to 120": 6, "120 to 140": 4, "140 to 160": 5, "160 to 180": 2, "over 180": 3}, "percent_of_heat_by_branch": {"1": 17, "2": 18, "3": 16, "4": 8, "5": 9, "6": 6, "7 to 60": 27}, "modes_that_carry_the_most_heat": [{"branch": 3, "at": "q = (1/5, 0, 0)", "equivalent_wavevectors": 6, "frequency_cm-1": 32, "speed_km_per_s": 4.6, "lifetime_ps": 56, "percent_of_heat": 8.8}, {"branch": 2, "at": "q = (1/5, 0, 0)", "equivalent_wavevectors": 6, "frequency_cm-1": 21, "speed_km_per_s": 3.2, "lifetime_ps": 80, "percent_of_heat": 6.1}, {"branch": 1, "at": "q = (1/5, 0, 0)", "equivalent_wavevectors": 6, "frequency_cm-1": 16, "speed_km_per_s": 2.6, "lifetime_ps": 98, "percent_of_heat": 4.9}, {"branch": 1, "at": "q = (0, 1/5, 1/5)", "equivalent_wavevectors": 6, "frequency_cm-1": 27, "speed_km_per_s": 2.8, "lifetime_ps": 54, "percent_of_heat": 3.0}, {"branch": 2, "at": "q = (1/5, 0, 1/5)", "equivalent_wavevectors": 6, "frequency_cm-1": 29, "speed_km_per_s": 2.7, "lifetime_ps": 53, "percent_of_heat": 3.0}, {"branch": 2, "at": "q = (0, 1/5, 1/5)", "equivalent_wavevectors": 6, "frequency_cm-1": 29, "speed_km_per_s": 2.8, "lifetime_ps": 48, "percent_of_heat": 2.8}, {"branch": 1, "at": "q = (1/5, 0, 1/5)", "equivalent_wavevectors": 6, "frequency_cm-1": 27, "speed_km_per_s": 2.8, "lifetime_ps": 39, "percent_of_heat": 2.3}, {"branch": 2, "at": "q = (0, 0, 1/5)", "equivalent_wavevectors": 2, "frequency_cm-1": 20, "speed_km_per_s": 2.7, "lifetime_ps": 55, "percent_of_heat": 1.3}], "heat_capacity_weighted_anharmonic_linewidth_percent_of_frequency": 1.1, "cubic_forces_at_classical_thermal_displacements_percent_of_harmonic": 16, "four_phonon_percent_of_heat_carrying_phonons_scattering": 10, "tunnelling_percent_of_conductivity": 4}, "ground_state": {"method": "r²SCAN", "program": "dft", "energy_above_hull_meV_per_atom": 0, "magnetic_order": "none"}, "notes_on_the_results": {"notes": ["The conductivity would be 19% higher without four-phonon scattering, and unchanged in the relaxation-time approximation.", "Our own correction for the longest sound waves, which phono3py's mesh samples poorly, gives 13% of the conductivity.", "Tunnelling isn't calculated again for the mean values without four-phonon scattering, with one isotope of each element and in grains, but is held at 0.14 W/(m K).", "By the fitted force constants, the lowest optical mode at Γ is 47 cm⁻¹, moving the atoms mostly perpendicular to c, with 85% of its kinetic energy on Ba and 10% on Ge; and the lowest mode of the waves that double the cell, at q = (0, 0, 3/2) ≡ (0, 1, 1/2), is 42 cm⁻¹, moving the atoms mostly perpendicular to c, with 87% of its kinetic energy on Ba.", "A separate calculation of its harmonic spectrum, by frozen waves, found no imaginary mode at its own wavevectors."]}, "run_times": {"this_property": ["Drawing of randomly displaced supercells: 2 s on 4 vCPUs (AMD EPYC).", "r²SCAN single point, 74 runs: from 8 s (60 atoms, 4 k-points) to 69 s (100 atoms, 4 k-points) on 16 vCPUs, summing to 23 min.", "r²SCAN DFPT permittivity and Born charges with their ground state (20 atoms, 4×4×4 k-mesh, further k-points of its own for the field's response): 47 s on 16 vCPUs (AMD EPYC).", "phono3py and FourPhonon, phonon Boltzmann transport with three-phonon scattering and randomly sampled four-phonon processes, after a fit of force constants to given forces (20 atoms, 375 three-phonon q-points): 2.9 min on 16 vCPUs (AMD EPYC).", "Together these used 7.2 vCPU-hours."]}}